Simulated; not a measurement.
{"material": "amorphous Hf₀.₉Tm₀.₁O₁.₉₅ on 4H-SiC", "family": "amorphous insulators on GaN and silicon carbide", "design": {"channel": "4H-SiC", "host": "Hf", "guest": "Tm", "share": 0.1, "nitrogen": 0}, "what": "one periodic stack of amorphous Hf₀.₉Tm₀.₁O₁.₉₅ and 4H-SiC(0001), with two interfaces", "formula": "Hf32Tm4C120H24O82Si120", "method": "Quenched from the melt with the learned potential PET-MAD, and partly relaxed in r²SCAN (our DFT code) with the channel's inner planes held. The barriers use this stack's line-up, HSE06 edges for the channel, and dielectric-dependent PBE0 edges for the vibrating glass. The channel is two mirrored halves, whose backs are capped with hydrogen and face each other across a gap.", "check_against_measurements": {"summary": "Barriers for holes were compared with 18 photoemission values from three groups, mostly of simple oxides on GaN. A change of insulator within one group's values was 0.63 eV off, against 1.03 eV for predicting no change, but among the metal oxides alone it was hardly better than predicting no change. Barriers for electrons failed the same check (1.6 eV off, no better than no change), and oxynitrides, the interface's own dipole and the other properties are unchecked.", "properties": {"barrier for holes": {"bar": "missed, with an error in a change of 0.63 eV, where 0.5 was allowed and predicting no change gives 1.03", "least_change_taken_as_resolved": "0.65 eV"}}, "failed": {"barrier for electrons": "an error in a change of 1.63 eV, against a bar of 0.50 and 1.60 for predicting no change"}}, "known_limit": "Against 12 measured cases on GaN and SiC, ten of this method's conduction edges were within about 0.8 eV, as often high as low. MgO's was about 3 eV too low, and that of an oxide of Al and Ti 1.5 eV too high. So a change in the barrier for electrons between insulators was no better than predicting none. Where our DFT code holds a lanthanide's 4f shell in the core, it uses pslibrary's PAW files with an added f projector. That projector was set by agreement with VASP, so a repeat in VASP isn't wholly independent.", "caveats": ["The learned potential treated Tm as Lu. DFT has Tm with its 4f shell in the core, so the edges leave out any 4f levels.", "By our own rule, a cell is partly crystallised if its cations' strongest Bragg peak is over half a perfect crystal's. Glassy ones have 0.15 to 0.4 of it, and some lie between.", "The hybrid's gaps of these glasses can miss those of real films by about 2 eV either way. Silica's is 9.9 eV against a measured 8.9 (Afanas'ev and Stesmans, 2000), and MgO's barriers on GaN are 2.3 eV for holes and 0.1 for electrons, against a measured 1.2 and 2.8 (Supardan and colleagues, 2019)."], "against_photoemission": "This very pair wasn't compared. In the check's HfO₂ on 4H-SiC, the insulator's conduction edge over the channel's valence edge is 0.23 eV above one group's measured value, and the barrier for holes is 0.57 eV above one group's measured value. This design may miss by another amount.", "quench_ps": 13.8, "partly_crystallised": false, "strongest_bragg_peak_of_the_cations": 0.377, "barriers_ev": {"electrons": 1.043, "holes": 1.94}, "r2scan_gap_at_one_k_point_ev": 2.494, "largest_force_left_ev_angstrom": 0.046, "structure_from_learned_potential": {"lattice_angstrom": [[9.228, 5.328, 0.0], [-9.228, 5.328, 0.0], [0.0, 0.0, 46.579]], "sites_fractional": [["Si", 0.0013, 0.5055, 0.5893], ["Si", 0.1675, 0.8372, 0.5876], ["Si", 0.0013, 0.0046, 0.5877], ["Si", 0.1636, 0.3396, 0.5881], ["Si", 0.3361, 0.6732, 0.5887], ["Si", 0.3343, 0.1757, 0.5886], ["Si", 0.5036, 0.5097, 0.5895], ["Si", 0.6668, 0.8375, 0.588], ["Si", 0.5027, 0.0055, 0.5891], ["Si", 0.6667, 0.3384, 0.5892], ["Si", 0.8325, 0.6711, 0.5886], ["Si", 0.8341, 0.1753, 0.5905], ["C", 0.168, 0.6709, 0.575], ["C", 0.3347, 0.0065, 0.576], ["C", 0.167, 0.1724, 0.5749], ["C", 0.3347, 0.5048, 0.5759], ["C", 0.501, 0.8386, 0.5747], ["C", 0.5008, 0.3403, 0.5754], ["C", 0.6677, 0.6713, 0.5746], ["C", 0.8346, 0.0069, 0.5761], ["C", 0.6678, 0.1719, 0.5756], ["C", 0.8339, 0.5045, 0.5757], ["C", 0.0006, 0.8371, 0.5747], ["C", 0.9984, 0.3382, 0.5749], ["Si", 0.1667, 0.667, 0.5344], ["Si", 0.3337, 0.0013, 0.5347], ["Si", 0.1668, 0.1676, 0.5343], ["Si", 0.3338, 0.5008, 0.5347], ["Si", 0.5, 0.8342, 0.5344], ["Si", 0.5002, 0.3348, 0.5346], ["Si", 0.6665, 0.6669, 0.5343], ["Si", 0.8335, 0.0017, 0.5348], ["Si", 0.6672, 0.1676, 0.5348], ["Si", 0.8333, 0.5005, 0.5348], ["Si", 0.9999, 0.8336, 0.5342], ["Si", 0.9992, 0.3339, 0.5345], ["C", 0.1667, 0.5, 0.5209], ["C", 0.3333, 0.8333, 0.5209], ["C", 0.1667, 1.0, 0.5209], ["C", 0.3333, 0.3333, 0.5209], ["C", 0.5, 0.6667, 0.5209], ["C", 0.5, 0.1667, 0.5209], ["C", 0.6667, 0.5, 0.5209], ["C", 0.8333, 0.8333, 0.5209], ["C", 0.6667, 1.0, 0.5209], ["C", 0.8333, 0.3333, 0.5209], ["C", 0.0, 0.6667, 0.5209], ["C", 0.0, 0.1667, 0.5209], ["Si", 0.1667, 0.5, 0.4802], ["Si", 0.3333, 0.8333, 0.4802], ["Si", 0.1667, 1.0, 0.4802], ["Si", 0.3333, 0.3333, 0.4802], ["Si", 0.5, 0.6667, 0.4802], ["Si", 0.5, 0.1667, 0.4802], ["Si", 0.6667, 0.5, 0.4802], ["Si", 0.8333, 0.8333, 0.4802], ["Si", 0.6667, 1.0, 0.4802], ["Si", 0.8333, 0.3333, 0.4802], ["Si", 0.0, 0.6667, 0.4802], ["Si", 0.0, 0.1667, 0.4802], ["C", 0.1667, 0.6667, 0.4667], ["C", 0.3333, 0.0, 0.4667], ["C", 0.1667, 0.1667, 0.4667], ["C", 0.3333, 0.5, 0.4667], ["C", 0.5, 0.8333, 0.4667], ["C", 0.5, 0.3333, 0.4667], ["C", 0.6667, 0.6667, 0.4667], ["C", 0.8333, 0.0, 0.4667], ["C", 0.6667, 0.1667, 0.4667], ["C", 0.8333, 0.5, 0.4667], ["C", 0.0, 0.8333, 0.4667], ["C", 0.0, 0.3333, 0.4667], ["Si", 0.1667, 0.6667, 0.4262], ["Si", 0.3333, 0.0, 0.4262], ["Si", 0.1667, 0.1667, 0.4262], ["Si", 0.3333, 0.5, 0.4262], ["Si", 0.5, 0.8333, 0.4262], ["Si", 0.5, 0.3333, 0.4262], ["Si", 0.6667, 0.6667, 0.4262], ["Si", 0.8333, 0.0, 0.4262], ["Si", 0.6667, 0.1667, 0.4262], ["Si", 0.8333, 0.5, 0.4262], ["Si", 0.0, 0.8333, 0.4262], ["Si", 0.0, 0.3333, 0.4262], ["C", 1.0, 0.5, 0.4128], ["C", 0.1667, 0.8333, 0.4128], ["C", 0.0, 0.0, 0.4128], ["C", 0.1667, 0.3333, 0.4128], ["C", 0.3333, 0.6667, 0.4128], ["C", 0.3333, 0.1667, 0.4128], ["C", 0.5, 0.5, 0.4128], ["C", 0.6667, 0.8333, 0.4128], ["C", 0.5, 1.0, 0.4128], ["C", 0.6667, 0.3333, 0.4128], ["C", 0.8333, 0.6667, 0.4128], ["C", 0.8333, 0.1667, 0.4128], ["Si", 1.0, 0.5, 0.3721], ["Si", 0.1667, 0.8333, 0.3721], ["Si", 0.0, 0.0, 0.3721], ["Si", 0.1667, 0.3333, 0.3721], ["Si", 0.3333, 0.6667, 0.3721], ["Si", 0.3333, 0.1667, 0.3721], ["Si", 0.5, 0.5, 0.3721], ["Si", 0.6667, 0.8333, 0.3721], ["Si", 0.5, 1.0, 0.3721], ["Si", 0.6667, 0.3333, 0.3721], ["Si", 0.8333, 0.6667, 0.3721], ["Si", 0.8333, 0.1667, 0.3721], ["C", 0.1667, 0.6667, 0.3586], ["C", 0.3333, 0.0, 0.3586], ["C", 0.1667, 0.1667, 0.3586], ["C", 0.3333, 0.5, 0.3586], ["C", 0.5, 0.8333, 0.3586], ["C", 0.5, 0.3333, 0.3586], ["C", 0.6667, 0.6667, 0.3586], ["C", 0.8333, 0.0, 0.3586], ["C", 0.6667, 0.1667, 0.3586], ["C", 0.8333, 0.5, 0.3586], ["C", 0.0, 0.8333, 0.3586], ["C", 0.0, 0.3333, 0.3586], ["H", 0.1667, 0.6667, 0.3356], ["H", 0.3333, 0.0, 0.3356], ["H", 0.1667, 0.1667, 0.3356], ["H", 0.3333, 0.5, 0.3356], ["H", 0.5, 0.8333, 0.3356], ["H", 0.5, 0.3333, 0.3356], ["H", 0.6667, 0.6667, 0.3356], ["H", 0.8333, 0.0, 0.3356], ["H", 0.6667, 0.1667, 0.3356], ["H", 0.8333, 0.5, 0.3356], ["H", 0.0, 0.8333, 0.3356], ["H", 0.0, 0.3333, 0.3356], ["Si", 0.002, 0.5039, 0.999], ["Si", 0.1688, 0.8336, 0.001], ["Si", 0.0005, 0.9996, 0.9999], ["Si", 0.1669, 0.3346, 0.9987], ["Si", 0.333, 0.6658, 0.0006], ["Si", 0.3332, 0.1645, 0.9995], ["Si", 0.4985, 0.4989, 0.9999], ["Si", 0.6664, 0.8335, 0.0018], ["Si", 0.5022, 0.0005, 0.0012], ["Si", 0.6674, 0.3336, 0.0005], ["Si", 0.8323, 0.6684, 0.9994], ["Si", 0.8344, 0.1676, 0.0003], ["C", 0.1681, 0.6677, 0.0139], ["C", 0.3349, 0.0004, 0.0138], ["C", 0.1673, 0.1676, 0.0124], ["C", 0.3319, 0.4989, 0.0133], ["C", 0.499, 0.8327, 0.0139], ["C", 0.4988, 0.3322, 0.0132], ["C", 0.6653, 0.6654, 0.0137], ["C", 0.8352, 0.0007, 0.0137], ["C", 0.6682, 0.1669, 0.0139], ["C", 0.8343, 0.5019, 0.0126], ["C", 0.0012, 0.834, 0.0132], ["C", 0.0014, 0.3356, 0.0127], ["Si", 0.1668, 0.6667, 0.0542], ["Si", 0.3336, 0.0002, 0.0543], ["Si", 0.1669, 0.1672, 0.0537], ["Si", 0.3327, 0.4995, 0.054], ["Si", 0.4995, 0.8331, 0.0544], ["Si", 0.4995, 0.3331, 0.0539], ["Si", 0.6664, 0.666, 0.0541], ["Si", 0.834, 0.0003, 0.0542], ["Si", 0.6671, 0.1668, 0.0543], ["Si", 0.8336, 0.5005, 0.0536], ["Si", 0.0, 0.8334, 0.054], ["Si", 0.0005, 0.334, 0.0536], ["C", 0.1667, 0.5, 0.0675], ["C", 0.3333, 0.8333, 0.0675], ["C", 0.1667, 1.0, 0.0675], ["C", 0.3333, 0.3333, 0.0675], ["C", 0.5, 0.6667, 0.0675], ["C", 0.5, 0.1667, 0.0675], ["C", 0.6667, 0.5, 0.0675], ["C", 0.8333, 0.8333, 0.0675], ["C", 0.6667, 1.0, 0.0675], ["C", 0.8333, 0.3333, 0.0675], ["C", 0.0, 0.6667, 0.0675], ["C", 0.0, 0.1667, 0.0675], ["Si", 0.1667, 0.5, 0.1081], ["Si", 0.3333, 0.8333, 0.1081], ["Si", 0.1667, 1.0, 0.1081], ["Si", 0.3333, 0.3333, 0.1081], ["Si", 0.5, 0.6667, 0.1081], ["Si", 0.5, 0.1667, 0.1081], ["Si", 0.6667, 0.5, 0.1081], ["Si", 0.8333, 0.8333, 0.1081], ["Si", 0.6667, 1.0, 0.1081], ["Si", 0.8333, 0.3333, 0.1081], ["Si", 0.0, 0.6667, 0.1081], ["Si", 0.0, 0.1667, 0.1081], ["C", 0.1667, 0.6667, 0.1217], ["C", 0.3333, 0.0, 0.1217], ["C", 0.1667, 0.1667, 0.1217], ["C", 0.3333, 0.5, 0.1217], ["C", 0.5, 0.8333, 0.1217], ["C", 0.5, 0.3333, 0.1217], ["C", 0.6667, 0.6667, 0.1217], ["C", 0.8333, 0.0, 0.1217], ["C", 0.6667, 0.1667, 0.1217], ["C", 0.8333, 0.5, 0.1217], ["C", 0.0, 0.8333, 0.1217], ["C", 0.0, 0.3333, 0.1217], ["Si", 0.1667, 0.6667, 0.1622], ["Si", 0.3333, 0.0, 0.1622], ["Si", 0.1667, 0.1667, 0.1622], ["Si", 0.3333, 0.5, 0.1622], ["Si", 0.5, 0.8333, 0.1622], ["Si", 0.5, 0.3333, 0.1622], ["Si", 0.6667, 0.6667, 0.1622], ["Si", 0.8333, 0.0, 0.1622], ["Si", 0.6667, 0.1667, 0.1622], ["Si", 0.8333, 0.5, 0.1622], ["Si", 0.0, 0.8333, 0.1622], ["Si", 0.0, 0.3333, 0.1622], ["C", 1.0, 0.5, 0.1756], ["C", 0.1667, 0.8333, 0.1756], ["C", 0.0, 0.0, 0.1756], ["C", 0.1667, 0.3333, 0.1756], ["C", 0.3333, 0.6667, 0.1756], ["C", 0.3333, 0.1667, 0.1756], ["C", 0.5, 0.5, 0.1756], ["C", 0.6667, 0.8333, 0.1756], ["C", 0.5, 1.0, 0.1756], ["C", 0.6667, 0.3333, 0.1756], ["C", 0.8333, 0.6667, 0.1756], ["C", 0.8333, 0.1667, 0.1756], ["Si", 1.0, 0.5, 0.2162], ["Si", 0.1667, 0.8333, 0.2162], ["Si", 0.0, 0.0, 0.2162], ["Si", 0.1667, 0.3333, 0.2162], ["Si", 0.3333, 0.6667, 0.2162], ["Si", 0.3333, 0.1667, 0.2162], ["Si", 0.5, 0.5, 0.2162], ["Si", 0.6667, 0.8333, 0.2162], ["Si", 0.5, 1.0, 0.2162], ["Si", 0.6667, 0.3333, 0.2162], ["Si", 0.8333, 0.6667, 0.2162], ["Si", 0.8333, 0.1667, 0.2162], ["C", 0.1667, 0.6667, 0.2298], ["C", 0.3333, 0.0, 0.2298], ["C", 0.1667, 0.1667, 0.2298], ["C", 0.3333, 0.5, 0.2298], ["C", 0.5, 0.8333, 0.2298], ["C", 0.5, 0.3333, 0.2298], ["C", 0.6667, 0.6667, 0.2298], ["C", 0.8333, 0.0, 0.2298], ["C", 0.6667, 0.1667, 0.2298], ["C", 0.8333, 0.5, 0.2298], ["C", 0.0, 0.8333, 0.2298], ["C", 0.0, 0.3333, 0.2298], ["H", 0.1667, 0.6667, 0.2527], ["H", 0.3333, 0.0, 0.2527], ["H", 0.1667, 0.1667, 0.2527], ["H", 0.3333, 0.5, 0.2527], ["H", 0.5, 0.8333, 0.2527], ["H", 0.5, 0.3333, 0.2527], ["H", 0.6667, 0.6667, 0.2527], ["H", 0.8333, 0.0, 0.2527], ["H", 0.6667, 0.1667, 0.2527], ["H", 0.8333, 0.5, 0.2527], ["H", 0.0, 0.8333, 0.2527], ["H", 0.0, 0.3333, 0.2527], ["O", 0.835, 0.1918, 0.6259], ["Hf", 0.2582, 0.4527, 0.6955], ["O", 0.153, 0.5412, 0.6735], ["O", 0.0073, 0.5075, 0.6243], ["O", 0.539, 0.3162, 0.9081], ["O", 0.0201, 0.5256, 0.9644], ["O", 0.3789, 0.8989, 0.6778], ["Hf", 0.51, 0.1801, 0.9398], ["O", 0.7971, 0.0697, 0.7457], ["Hf", 0.9908, 0.8293, 0.65], ["O", 0.305, 0.3785, 0.7898], ["O", 0.8286, 0.6845, 0.9648], ["Hf", 0.4781, 0.7852, 0.8289], ["O", 0.7292, 0.7962, 0.7257], ["O", 0.33, 0.6614, 0.9648], ["O", 0.5065, 0.6659, 0.759], ["O", 0.8303, 0.8395, 0.7875], ["Hf", 0.1317, 0.9459, 0.9331], ["O", 0.2154, 0.5636, 0.7274], ["Hf", 0.0252, 0.4107, 0.8779], ["O", 0.3339, 0.1974, 0.6244], ["O", 0.0637, 0.0498, 0.7285], ["O", 0.8692, 0.3985, 0.7325], ["Hf", 0.1276, 0.6397, 0.8161], ["O", 0.6241, 0.9248, 0.8012], ["Hf", 0.581, 0.9146, 0.9336], ["O", 0.7099, 0.6194, 0.9024], ["O", 0.6631, 0.8383, 0.9669], ["O", 0.6619, 0.8303, 0.6225], ["O", 0.9264, 0.0729, 0.833], ["O", 0.7714, 0.1997, 0.6842], ["Hf", 0.6842, 0.3049, 0.8793], ["O", 0.3726, 0.4139, 0.9006], ["O", 0.4604, 0.6176, 0.6882], ["O", 0.1817, 0.5155, 0.9128], ["O", 0.1462, 0.103, 0.7954], ["O", 0.5899, 0.9656, 0.8565], ["O", 0.8787, 0.4763, 0.6786], ["O", 0.5462, 0.6734, 0.8492], ["O", 0.918, 0.8275, 0.8529], ["Tm", 0.0481, 0.6043, 0.713], ["Hf", 0.6332, 0.7235, 0.6582], ["Hf", 0.5154, 0.3582, 0.6506], ["O", 0.6564, 0.3201, 0.9658], ["O", 0.3231, 0.6704, 0.8], ["O", 0.383, 0.8247, 0.915], ["Tm", 0.953, 0.0144, 0.8781], ["O", 0.82, 0.2582, 0.8578], ["Hf", 0.2416, 0.7399, 0.6529], ["O", 0.9432, 0.8571, 0.9113], ["O", 0.3952, 0.3504, 0.8495], ["O", 0.1469, 0.3327, 0.6232], ["O", 0.655, 0.3399, 0.6241], ["O", 0.0526, 0.2557, 0.6786], ["Hf", 0.7083, 0.3652, 0.7027], ["Hf", 0.5794, 0.0463, 0.6638], ["O", 0.7878, 0.9677, 0.9197], ["O", 0.6015, 0.0964, 0.911], ["Hf", 0.9929, 0.9095, 0.8134], ["Hf", 0.6969, 0.8652, 0.7638], ["O", 0.4668, 0.1458, 0.8641], ["Hf", 0.2121, 0.2751, 0.8265], ["O", 0.3327, 0.122, 0.7372], ["O", 0.3217, 0.0384, 0.9104], ["O", 0.1622, 0.8316, 0.6235], ["O", 0.1269, 0.0183, 0.6735], ["O", 0.0164, 0.0062, 0.6234], ["O", 0.6488, 0.91, 0.6763], ["Hf", 0.988, 0.166, 0.9382], ["O", 0.3311, 0.1442, 0.964], ["Tm", 0.8538, 0.0131, 0.7026], ["O", 0.1659, 0.3332, 0.9623], ["Tm", 0.9129, 0.661, 0.8806], ["O", 0.5184, 0.524, 0.6255], ["O", 0.0678, 0.4894, 0.7837], ["O", 0.6981, 0.4728, 0.8582], ["O", 0.5061, 0.0073, 0.624], ["O", 0.1736, 0.8341, 0.9653], ["O", 0.1073, 0.7935, 0.7349], ["Hf", 0.1864, 0.9667, 0.7128], ["O", 0.0773, 0.7843, 0.8066], ["O", 0.3302, 0.3307, 0.6725], ["O", 0.9768, 0.2255, 0.8992], ["O", 0.5104, 0.0043, 0.9654], ["O", 0.6522, 0.4592, 0.7336], ["Hf", 0.91, 0.2913, 0.7614], ["O", 0.0865, 0.7584, 0.6776], ["Hf", 0.7537, 0.7587, 0.9337], ["Hf", 0.2198, 0.202, 0.7555], ["O", 0.8356, 0.6843, 0.6237], ["O", 0.7935, 0.2331, 0.7963], ["O", 0.0957, 0.301, 0.7528], ["O", 0.3102, 0.7972, 0.8481], ["O", 0.842, 0.1653, 0.9652], ["Hf", 0.5713, 0.5799, 0.7234], ["O", 0.8707, 0.4433, 0.8996], ["O", 0.1626, 0.1052, 0.8568], ["O", 0.0261, 0.575, 0.8535], ["O", 0.5379, 0.2162, 0.6779], ["O", 0.5366, 0.7025, 0.922], ["Hf", 0.945, 0.3528, 0.6562], ["O", 0.006, 0.0029, 0.9639], ["O", 0.1415, 0.128, 0.9146], ["O", 0.4853, 0.4958, 0.9649], ["O", 0.3509, 0.4142, 0.7321], ["O", 0.3399, 0.6834, 0.6236], ["O", 0.6326, 0.5143, 0.6801], ["Hf", 0.4152, 0.9492, 0.879], ["Hf", 0.16, 0.1887, 0.6494], ["Hf", 0.3256, 0.208, 0.8853], ["O", 0.1035, 0.7606, 0.9105], ["Hf", 0.3618, 0.5158, 0.9349], ["O", 0.8351, 0.8264, 0.6738], ["Hf", 0.7621, 0.1041, 0.8277], ["Hf", 0.2752, 0.523, 0.7659], ["O", 0.1389, 0.3933, 0.8446], ["Hf", 0.5523, 0.5271, 0.8723], ["Hf", 0.1703, 0.6648, 0.937]]}, "structure_after_r2scan": {"lattice_angstrom": [[9.228, 5.328, 0.0], [-9.228, 5.328, 0.0], [0.0, 0.0, 46.579]], "sites_fractional": [["Si", 0.0014, 0.5031, 0.5892], ["Si", 0.1651, 0.8341, 0.5876], ["Si", 0.0004, 0.0015, 0.5873], ["Si", 0.1617, 0.3354, 0.5885], ["Si", 0.3352, 0.6713, 0.5887], ["Si", 0.3344, 0.1736, 0.5883], ["Si", 0.5017, 0.5062, 0.589], ["Si", 0.6654, 0.8344, 0.5879], ["Si", 0.5016, 0.0027, 0.5888], ["Si", 0.6656, 0.3362, 0.5888], ["Si", 0.831, 0.6683, 0.588], ["Si", 0.8324, 0.1717, 0.5895], ["C", 0.1673, 0.6689, 0.575], ["C", 0.3333, 0.0037, 0.5761], ["C", 0.1664, 0.17, 0.5748], ["C", 0.3324, 0.5021, 0.5761], ["C", 0.5001, 0.8364, 0.5747], ["C", 0.5003, 0.3381, 0.575], ["C", 0.6662, 0.6688, 0.5743], ["C", 0.8335, 0.0039, 0.5759], ["C", 0.6662, 0.1695, 0.5753], ["C", 0.834, 0.5021, 0.5756], ["C", 0.9994, 0.8346, 0.5744], ["C", 0.998, 0.3361, 0.5748], ["Si", 0.1666, 0.6666, 0.5344], ["Si", 0.3334, 0.0007, 0.5348], ["Si", 0.1667, 0.1674, 0.5343], ["Si", 0.3332, 0.5003, 0.5349], ["Si", 0.4998, 0.8338, 0.5344], ["Si", 0.5, 0.3344, 0.5345], ["Si", 0.6663, 0.6665, 0.5342], ["Si", 0.8332, 0.0009, 0.5347], ["Si", 0.6668, 0.1671, 0.5347], ["Si", 0.8335, 0.5001, 0.5348], ["Si", 0.9997, 0.8332, 0.5341], ["Si", 0.9993, 0.3337, 0.5345], ["C", 0.1667, 0.5, 0.5209], ["C", 0.3333, 0.8333, 0.5209], ["C", 0.1667, 1.0, 0.5209], ["C", 0.3333, 0.3333, 0.5209], ["C", 0.5, 0.6667, 0.5209], ["C", 0.5, 0.1667, 0.5209], ["C", 0.6667, 0.5, 0.5209], ["C", 0.8333, 0.8333, 0.5209], ["C", 0.6667, 1.0, 0.5209], ["C", 0.8333, 0.3333, 0.5209], ["C", 0.0, 0.6667, 0.5209], ["C", 0.0, 0.1667, 0.5209], ["Si", 0.1667, 0.5, 0.4802], ["Si", 0.3333, 0.8333, 0.4802], ["Si", 0.1667, 1.0, 0.4802], ["Si", 0.3333, 0.3333, 0.4802], ["Si", 0.5, 0.6667, 0.4802], ["Si", 0.5, 0.1667, 0.4802], ["Si", 0.6667, 0.5, 0.4802], ["Si", 0.8333, 0.8333, 0.4802], ["Si", 0.6667, 1.0, 0.4802], ["Si", 0.8333, 0.3333, 0.4802], ["Si", 0.0, 0.6667, 0.4802], ["Si", 0.0, 0.1667, 0.4802], ["C", 0.1667, 0.6667, 0.4667], ["C", 0.3333, 0.0, 0.4667], ["C", 0.1667, 0.1667, 0.4667], ["C", 0.3333, 0.5, 0.4667], ["C", 0.5, 0.8333, 0.4667], ["C", 0.5, 0.3333, 0.4667], ["C", 0.6667, 0.6667, 0.4667], ["C", 0.8333, 0.0, 0.4667], ["C", 0.6667, 0.1667, 0.4667], ["C", 0.8333, 0.5, 0.4667], ["C", 0.0, 0.8333, 0.4667], ["C", 0.0, 0.3333, 0.4667], ["Si", 0.1667, 0.6667, 0.4262], ["Si", 0.3333, 0.0, 0.4262], ["Si", 0.1667, 0.1667, 0.4262], ["Si", 0.3333, 0.5, 0.4262], ["Si", 0.5, 0.8333, 0.4262], ["Si", 0.5, 0.3333, 0.4262], ["Si", 0.6667, 0.6667, 0.4262], ["Si", 0.8333, 0.0, 0.4262], ["Si", 0.6667, 0.1667, 0.4262], ["Si", 0.8333, 0.5, 0.4262], ["Si", 0.0, 0.8333, 0.4262], ["Si", 0.0, 0.3333, 0.4262], ["C", 1.0, 0.5, 0.4128], ["C", 0.1667, 0.8333, 0.4128], ["C", 0.0, 0.0, 0.4128], ["C", 0.1667, 0.3333, 0.4128], ["C", 0.3333, 0.6667, 0.4128], ["C", 0.3333, 0.1667, 0.4128], ["C", 0.5, 0.5, 0.4128], ["C", 0.6667, 0.8333, 0.4128], ["C", 0.5, 1.0, 0.4128], ["C", 0.6667, 0.3333, 0.4128], ["C", 0.8333, 0.6667, 0.4128], ["C", 0.8333, 0.1667, 0.4128], ["Si", 1.0, 0.5, 0.3721], ["Si", 0.1667, 0.8333, 0.3721], ["Si", 0.0, 0.0, 0.3721], ["Si", 0.1667, 0.3333, 0.3721], ["Si", 0.3333, 0.6667, 0.3721], ["Si", 0.3333, 0.1667, 0.3721], ["Si", 0.5, 0.5, 0.3721], ["Si", 0.6667, 0.8333, 0.3721], ["Si", 0.5, 1.0, 0.3721], ["Si", 0.6667, 0.3333, 0.3721], ["Si", 0.8333, 0.6667, 0.3721], ["Si", 0.8333, 0.1667, 0.3721], ["C", 0.1667, 0.6667, 0.3586], ["C", 0.3333, 0.0, 0.3586], ["C", 0.1667, 0.1667, 0.3586], ["C", 0.3333, 0.5, 0.3586], ["C", 0.5, 0.8333, 0.3586], ["C", 0.5, 0.3333, 0.3586], ["C", 0.6667, 0.6667, 0.3586], ["C", 0.8333, 0.0, 0.3586], ["C", 0.6667, 0.1667, 0.3586], ["C", 0.8333, 0.5, 0.3586], ["C", 0.0, 0.8333, 0.3586], ["C", 0.0, 0.3333, 0.3586], ["H", 0.1667, 0.6667, 0.3356], ["H", 0.3333, 0.0, 0.3356], ["H", 0.1667, 0.1667, 0.3356], ["H", 0.3333, 0.5, 0.3356], ["H", 0.5, 0.8333, 0.3356], ["H", 0.5, 0.3333, 0.3356], ["H", 0.6667, 0.6667, 0.3356], ["H", 0.8333, 0.0, 0.3356], ["H", 0.6667, 0.1667, 0.3356], ["H", 0.8333, 0.5, 0.3356], ["H", 0.0, 0.8333, 0.3356], ["H", 0.0, 0.3333, 0.3356], ["Si", 0.0008, 0.4993, 0.9989], ["Si", 0.1682, 0.8293, 0.0008], ["Si", 0.9999, 0.9953, 1.0], ["Si", 0.1659, 0.33, 0.9986], ["Si", 0.3324, 0.6618, 0.0004], ["Si", 0.3329, 0.1611, 0.9993], ["Si", 0.4989, 0.4959, 0.9997], ["Si", 0.6658, 0.8294, 0.0015], ["Si", 0.5017, 0.9966, 0.001], ["Si", 0.6663, 0.3299, 0.9999], ["Si", 0.8323, 0.6647, 0.9995], ["Si", 0.8335, 0.1637, 0.9999], ["C", 0.1675, 0.6639, 0.0137], ["C", 0.3344, 0.9969, 0.0135], ["C", 0.1668, 0.164, 0.0124], ["C", 0.3317, 0.4955, 0.013], ["C", 0.4986, 0.8294, 0.0137], ["C", 0.4986, 0.3295, 0.013], ["C", 0.6654, 0.6625, 0.0137], ["C", 0.8343, 0.9971, 0.0135], ["C", 0.6678, 0.164, 0.0136], ["C", 0.8332, 0.498, 0.0125], ["C", 0.0011, 0.8305, 0.0132], ["C", 0.0006, 0.3317, 0.0125], ["Si", 0.1668, 0.6661, 0.0541], ["Si", 0.3336, 0.9996, 0.0541], ["Si", 0.1668, 0.1665, 0.0536], ["Si", 0.3325, 0.4988, 0.0538], ["Si", 0.4993, 0.8325, 0.0543], ["Si", 0.4995, 0.3326, 0.0537], ["Si", 0.6663, 0.6655, 0.054], ["Si", 0.8338, 0.9997, 0.0541], ["Si", 0.6671, 0.1663, 0.0541], ["Si", 0.8333, 0.4996, 0.0535], ["Si", 0.0, 0.8328, 0.0539], ["Si", 0.0003, 0.3333, 0.0535], ["C", 0.1667, 0.5, 0.0675], ["C", 0.3333, 0.8333, 0.0675], ["C", 0.1667, 1.0, 0.0675], ["C", 0.3333, 0.3333, 0.0675], ["C", 0.5, 0.6667, 0.0675], ["C", 0.5, 0.1667, 0.0675], ["C", 0.6667, 0.5, 0.0675], ["C", 0.8333, 0.8333, 0.0675], ["C", 0.6667, 1.0, 0.0675], ["C", 0.8333, 0.3333, 0.0675], ["C", 0.0, 0.6667, 0.0675], ["C", 0.0, 0.1667, 0.0675], ["Si", 0.1667, 0.5, 0.1081], ["Si", 0.3333, 0.8333, 0.1081], ["Si", 0.1667, 1.0, 0.1081], ["Si", 0.3333, 0.3333, 0.1081], ["Si", 0.5, 0.6667, 0.1081], ["Si", 0.5, 0.1667, 0.1081], ["Si", 0.6667, 0.5, 0.1081], ["Si", 0.8333, 0.8333, 0.1081], ["Si", 0.6667, 1.0, 0.1081], ["Si", 0.8333, 0.3333, 0.1081], ["Si", 0.0, 0.6667, 0.1081], ["Si", 0.0, 0.1667, 0.1081], ["C", 0.1667, 0.6667, 0.1217], ["C", 0.3333, 0.0, 0.1217], ["C", 0.1667, 0.1667, 0.1217], ["C", 0.3333, 0.5, 0.1217], ["C", 0.5, 0.8333, 0.1217], ["C", 0.5, 0.3333, 0.1217], ["C", 0.6667, 0.6667, 0.1217], ["C", 0.8333, 0.0, 0.1217], ["C", 0.6667, 0.1667, 0.1217], ["C", 0.8333, 0.5, 0.1217], ["C", 0.0, 0.8333, 0.1217], ["C", 0.0, 0.3333, 0.1217], ["Si", 0.1667, 0.6667, 0.1622], ["Si", 0.3333, 0.0, 0.1622], ["Si", 0.1667, 0.1667, 0.1622], ["Si", 0.3333, 0.5, 0.1622], ["Si", 0.5, 0.8333, 0.1622], ["Si", 0.5, 0.3333, 0.1622], ["Si", 0.6667, 0.6667, 0.1622], ["Si", 0.8333, 0.0, 0.1622], ["Si", 0.6667, 0.1667, 0.1622], ["Si", 0.8333, 0.5, 0.1622], ["Si", 0.0, 0.8333, 0.1622], ["Si", 0.0, 0.3333, 0.1622], ["C", 1.0, 0.5, 0.1756], ["C", 0.1667, 0.8333, 0.1756], ["C", 0.0, 0.0, 0.1756], ["C", 0.1667, 0.3333, 0.1756], ["C", 0.3333, 0.6667, 0.1756], ["C", 0.3333, 0.1667, 0.1756], ["C", 0.5, 0.5, 0.1756], ["C", 0.6667, 0.8333, 0.1756], ["C", 0.5, 1.0, 0.1756], ["C", 0.6667, 0.3333, 0.1756], ["C", 0.8333, 0.6667, 0.1756], ["C", 0.8333, 0.1667, 0.1756], ["Si", 1.0, 0.5, 0.2162], ["Si", 0.1667, 0.8333, 0.2162], ["Si", 0.0, 0.0, 0.2162], ["Si", 0.1667, 0.3333, 0.2162], ["Si", 0.3333, 0.6667, 0.2162], ["Si", 0.3333, 0.1667, 0.2162], ["Si", 0.5, 0.5, 0.2162], ["Si", 0.6667, 0.8333, 0.2162], ["Si", 0.5, 1.0, 0.2162], ["Si", 0.6667, 0.3333, 0.2162], ["Si", 0.8333, 0.6667, 0.2162], ["Si", 0.8333, 0.1667, 0.2162], ["C", 0.1667, 0.6667, 0.2298], ["C", 0.3333, 0.0, 0.2298], ["C", 0.1667, 0.1667, 0.2298], ["C", 0.3333, 0.5, 0.2298], ["C", 0.5, 0.8333, 0.2298], ["C", 0.5, 0.3333, 0.2298], ["C", 0.6667, 0.6667, 0.2298], ["C", 0.8333, 0.0, 0.2298], ["C", 0.6667, 0.1667, 0.2298], ["C", 0.8333, 0.5, 0.2298], ["C", 0.0, 0.8333, 0.2298], ["C", 0.0, 0.3333, 0.2298], ["H", 0.1667, 0.6667, 0.2527], ["H", 0.3333, 0.0, 0.2527], ["H", 0.1667, 0.1667, 0.2527], ["H", 0.3333, 0.5, 0.2527], ["H", 0.5, 0.8333, 0.2527], ["H", 0.5, 0.3333, 0.2527], ["H", 0.6667, 0.6667, 0.2527], ["H", 0.8333, 0.0, 0.2527], ["H", 0.6667, 0.1667, 0.2527], ["H", 0.8333, 0.5, 0.2527], ["H", 0.0, 0.8333, 0.2527], ["H", 0.0, 0.3333, 0.2527], ["O", 0.8337, 0.1877, 0.6249], ["Hf", 0.2489, 0.4316, 0.6966], ["O", 0.1428, 0.5226, 0.6744], ["O", 0.014, 0.5056, 0.6247], ["O", 0.5313, 0.298, 0.907], ["O", 0.0168, 0.5155, 0.9643], ["O", 0.3499, 0.8862, 0.6776], ["Hf", 0.5063, 0.1687, 0.94], ["O", 0.7916, 0.0457, 0.7467], ["Hf", 0.9803, 0.8199, 0.65], ["O", 0.3003, 0.3526, 0.7902], ["O", 0.8302, 0.6783, 0.9648], ["Hf", 0.4718, 0.7612, 0.8297], ["O", 0.7211, 0.776, 0.7246], ["O", 0.3286, 0.6539, 0.9644], ["O", 0.5015, 0.6425, 0.7585], ["O", 0.8282, 0.812, 0.7864], ["Hf", 0.1229, 0.9277, 0.933], ["O", 0.2034, 0.5375, 0.7289], ["Hf", 0.0188, 0.3894, 0.8778], ["O", 0.3361, 0.1962, 0.624], ["O", 0.0691, 0.0322, 0.727], ["O", 0.8691, 0.3708, 0.7337], ["Hf", 0.1242, 0.616, 0.8167], ["O", 0.6194, 0.8954, 0.8018], ["Hf", 0.5778, 0.9026, 0.9335], ["O", 0.701, 0.5978, 0.9029], ["O", 0.6594, 0.8277, 0.9665], ["O", 0.6578, 0.8244, 0.6224], ["O", 0.9189, 0.0477, 0.8325], ["O", 0.7582, 0.1632, 0.6857], ["Hf", 0.6768, 0.2791, 0.8791], ["O", 0.365, 0.3953, 0.9012], ["O", 0.4432, 0.6003, 0.6892], ["O", 0.176, 0.501, 0.9125], ["O", 0.1402, 0.0756, 0.7954], ["O", 0.5801, 0.9434, 0.8568], ["O", 0.8619, 0.4427, 0.6789], ["O", 0.5399, 0.6482, 0.8493], ["O", 0.9116, 0.8034, 0.8529], ["Tm", 0.0389, 0.5821, 0.7135], ["Hf", 0.6192, 0.711, 0.6578], ["Hf", 0.5191, 0.3579, 0.6508], ["O", 0.6529, 0.3134, 0.9652], ["O", 0.3199, 0.6467, 0.8004], ["O", 0.3784, 0.8097, 0.9152], ["Tm", 0.9445, 0.992, 0.8784], ["O", 0.8134, 0.2346, 0.8575], ["Hf", 0.2172, 0.7156, 0.6521], ["O", 0.9339, 0.8343, 0.9113], ["O", 0.3862, 0.3267, 0.8499], ["O", 0.1401, 0.3219, 0.6236], ["O", 0.6543, 0.3382, 0.6236], ["O", 0.046, 0.2378, 0.6779], ["Hf", 0.7066, 0.3209, 0.7046], ["Hf", 0.5564, 0.0233, 0.6643], ["O", 0.7829, 0.9508, 0.9192], ["O", 0.5968, 0.082, 0.9106], ["Hf", 0.9869, 0.882, 0.8133], ["Hf", 0.6925, 0.8397, 0.7638], ["O", 0.456, 0.1222, 0.8638], ["Hf", 0.2041, 0.2479, 0.8265], ["O", 0.3367, 0.1027, 0.7363], ["O", 0.3153, 0.0209, 0.9111], ["O", 0.1534, 0.8218, 0.6233], ["O", 0.1326, 0.005, 0.6721], ["O", 0.0155, 0.0001, 0.6228], ["O", 0.6196, 0.8848, 0.6772], ["Hf", 0.9857, 0.1546, 0.9385], ["O", 0.3315, 0.1411, 0.9638], ["Tm", 0.8362, 0.9983, 0.7019], ["O", 0.1643, 0.3245, 0.9621], ["Tm", 0.9034, 0.637, 0.8811], ["O", 0.5121, 0.516, 0.6247], ["O", 0.0631, 0.4623, 0.785], ["O", 0.6914, 0.4493, 0.8582], ["O", 0.5055, 0.003, 0.6238], ["O", 0.1714, 0.8246, 0.9651], ["O", 0.1168, 0.779, 0.7333], ["Hf", 0.195, 0.951, 0.7108], ["O", 0.0732, 0.7587, 0.806], ["O", 0.3296, 0.3198, 0.6725], ["O", 0.9721, 0.2059, 0.8989], ["O", 0.5087, 0.9968, 0.9651], ["O", 0.6498, 0.4381, 0.7289], ["Hf", 0.9111, 0.2681, 0.7632], ["O", 0.058, 0.7268, 0.6764], ["Hf", 0.7444, 0.7401, 0.9337], ["Hf", 0.2168, 0.175, 0.7552], ["O", 0.832, 0.6781, 0.6229], ["O", 0.7843, 0.205, 0.7967], ["O", 0.0926, 0.2739, 0.7529], ["O", 0.3017, 0.7728, 0.8481], ["O", 0.84, 0.1573, 0.9648], ["Hf", 0.566, 0.5606, 0.7213], ["O", 0.8619, 0.4185, 0.8993], ["O", 0.155, 0.0804, 0.8571], ["O", 0.0186, 0.5524, 0.8536], ["O", 0.536, 0.2056, 0.677], ["O", 0.5311, 0.6896, 0.9213], ["Hf", 0.9455, 0.3382, 0.6549], ["O", 0.0044, 0.9952, 0.9638], ["O", 0.1319, 0.1073, 0.9141], ["O", 0.4889, 0.4936, 0.9645], ["O", 0.3471, 0.3918, 0.732], ["O", 0.3362, 0.681, 0.6239], ["O", 0.6289, 0.5305, 0.6768], ["Hf", 0.4042, 0.9271, 0.8789], ["Hf", 0.1612, 0.1768, 0.6492], ["Hf", 0.317, 0.1873, 0.8857], ["O", 0.1011, 0.7454, 0.9096], ["Hf", 0.3586, 0.5038, 0.9348], ["O", 0.8277, 0.8324, 0.6716], ["Hf", 0.7537, 0.0772, 0.8279], ["Hf", 0.2753, 0.4995, 0.7664], ["O", 0.1296, 0.3661, 0.8445], ["Hf", 0.5459, 0.5016, 0.8726], ["Hf", 0.1675, 0.6517, 0.9369]]}, "definitions": "The barrier for holes is the channel's valence edge less the insulator's, and that for electrons is the insulator's conduction edge less the channel's. By our own rule, the glass's valence edge passes over one filled level for every 20 anions, which in oxides usually puts it 0.2 to 0.7 eV under the highest, and with nitrogen can put it further. Its conduction edge passes over up to as many empty levels that are spread over fewer than ten atoms.", "run_times": ["r²SCAN and HSE06 on the channel's crystal in our DFT code (8 atoms): 8 s on 16 vCPUs (Intel Xeon).", "melt, quench and vibrations of the glass with PET-MAD, 6 runs (106 atoms): 1,986 to 2,251 s each on 4 vCPUs (AMD EPYC).", "r²SCAN relaxation of the glass in our DFT code, 6 runs (106 atoms): 213 to 810 s each on 16 vCPUs (AMD EPYC, Intel Xeon).", "levels of the glass in our DFT code, once with HSE06 and twice with dielectric-dependent PBE0, 6 runs (106 atoms): 457 to 835 s each on 16 vCPUs (AMD EPYC, Intel Xeon).", "melt and quench of the insulator on the channel with PET-MAD, 10 runs (286 atoms): 1,159 to 1,837 s each on 16 vCPUs (AMD EPYC).", "r²SCAN relaxation of the stack in our DFT code, 10 runs (382 atoms): 309 to 1,079 s each on 16 vCPUs (AMD EPYC, Intel Xeon)."]}